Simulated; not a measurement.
{"fragment": "Hf(MeCp)2(CH3)", "formula": "HfC13H17", "abbreviations": {"MeCp": "methylcyclopentadienyl, C6H7"}, "face": "HfN(100)", "about": "Part of a network of reactions for the thermal atomic layer deposition of HfN on itself. The slab was cut from the crystal at rev-vdW-DF2's lattice (a = 4.529 Å), and is 6.9 Å thick, with its lowest 50% of atoms held and Hf and N outermost. In rev-vdW-DF2 it had the lowest surface energy of 6 endings with the film's own formula, of 6 low-index faces that aren't polar, each in its smallest cell. In rev-vdW-DF2's tests of this slab with Cl, CO and an adatom, a finer k-mesh than the energies' moved an energy of adsorption by up to 0.02 eV (1.1%), a wider cell (where the site was the same) by 0.01 eV (0.6%), and more held layers by 0.07 eV (3.0%), where the percentages are of those energies' mean size. Its low work function can bring the program's warning of density in the vacuum, but 7.5 Å more vacuum moved the energies of NH₃, NH₂ and Br by at most 0.001 eV (0.1% of their binding). Vibrations are taken on a rigid slab, so by the reduced mass the stretch of a bond to one of its N, other than H's, can be a quarter or more too low.", "method": "Plane-wave PAW DFT. rev-vdW-DF2 made the structures and vibrations, from starts that learned potentials proposed, and r²SCAN+rVV10, optB88-vdW and RPBE are single points on those structures. optB88-vdW is close kin to rev-vdW-DF2, so their agreement shows little, and RPBE has no dispersion, so it binds large fragments too weakly. A star marks what is adsorbed. Each fragment is alone in its cell on a clean face, where a film that grows is crowded and rough. Energies are electronic, with no zero-point energy unless they say so. The slab is Hf60N60, with its lowest 60 atoms held, in a cell of 1.54 nm² by 27.5 Å, with a dipole correction. Its k-mesh is 2×2 shifted for structures and 3×3 shifted for energies, which are extrapolated from a Gaussian smearing of 0.2 eV. Each energy had a search for lower electronic states. rev-vdW-DF2's also tested for a magnet, and the other methods have spin only where it found one. Free molecules and solids were relaxed in rev-vdW-DF2 too, in cells and meshes of their own, and each method has one cutoff for them and the slab. Atoms count as bonded within 1.22 times the sum of their covalent radii plus 0.1 Å, and hollows of different stacking aren't told apart. Wavenumbers are with the slab held still, so by the reduced mass the stretch of a bond to one of its atoms is too low, by up to about half where that atom is much the lighter.", "search": "The learned potential PET-MAD relaxed 112 starts, which were made by docking it at random sites. It then tried 96 changes to the lowest. Another learned potential relaxed 144 more starts. DFT relaxed 4 of the proposed structures.", "known_errors": ["Against 9 binding energies of H, O and small molecules on Ru, Rh and Ir, derived from measurements, the mean absolute error was 0.33 eV (29% of the mean size) in rev-vdW-DF2, 0.49 (43%) in r²SCAN+rVV10, 0.33 (29%) in optB88-vdW and 0.29 (25%) in RPBE. In rev-vdW-DF2, all of them were too strong. RPBE's error is mostly that of NH₃ and two alkanes, which it binds too weakly or not at all. In rev-vdW-DF2, 7 differences between them of over 0.2 eV (0.61 on average) were 25% off, and 100% had the right sign. So rev-vdW-DF2 missed our pass mark (0.2 eV and 25%, with differences under 50% off and 85% right in sign). Trends between faces are barely tested. No measured case had a halogen, a precursor or a large ligand, or was on Mo or a compound.", "In all 26 whole reactions that were checked against tabulated enthalpies (of metal halides, carbonyls and RuO₄), all four methods put the way from the gaseous precursor to the film too far uphill, by a mean 1.6 to 1.9 eV a molecule (47% to 57% of the mean size). Their spread doesn't show this error, and how it's shared among the steps is unknown.", "A random 75 early fragments were searched again, about three times as hard and from another seed. In rev-vdW-DF2 that found a state over 0.1 eV lower (3% of a mean formation energy) in 6 of them, by at most 0.8 eV. The larger ones among them had had about 50 to 65 starts on PET-MAD, where later ones have 112."], "first_starts_that_became_something_else_on_PET-MAD": {"HfH(cyclo[C(CH3)CHCCHCH])(MeCp)(CH3)*": 1, "Hf([CH3][C]1[CH][CH][CH]([CH]2[CH][CH][C]([CH3])[CH]2)[CH]1)(CH3)*": 1, "Hf(cyclo[C(CH3)CH2CHCHCHCH])(MeCp)* + H*": 1}, "formation_energy_eV": {"reaction": "Hf(solid) + 13 CH4(g) → Hf(MeCp)2(CH3)* + 17.5 H2(g)", "rev-vdW-DF2": 9.99, "r²SCAN+rVV10": 11.01, "optB88-vdW": 9.7, "RPBE": 14.36, "range": "4.66 eV, 41% of their mean size (1.31 eV without RPBE)", "signs": "agree"}, "in_rev-vdW-DF2": {"bonded": "Hf to 4 Hf and 1 N; C to 1 Hf (×3); H to 1 Hf (×2)", "bonds_to_the_slab_Å": {"Hf1–N(s)": [2.36], "Hf1–Hf(s)": [3.37, 3.38, 3.45, 3.45], "C2–Hf(s)": [2.44], "C17–Hf(s)": [2.62], "H18–Hf(s)": [2.23], "C24–Hf(s)": [2.62], "H25–Hf(s)": [2.24]}, "own_bonds_Å": {"Hf1–C2": 2.39, "Hf1–C10": 2.65, "C6–C10": 1.49, "Hf1–C11": 2.6, "C10–C11": 1.41, "Hf1–C13": 2.54, "C11–C13": 1.43, "Hf1–C15": 2.5, "C13–C15": 1.41, "Hf1–C17": 2.53, "C10–C17": 1.43, "C15–C17": 1.45, "Hf1–C23": 2.65, "C19–C23": 1.49, "Hf1–C24": 2.53, "C23–C24": 1.43, "Hf1–C26": 2.5, "C24–C26": 1.45, "Hf1–C28": 2.54, "C26–C28": 1.41, "Hf1–C30": 2.61, "C23–C30": 1.41, "C28–C30": 1.43}, "bader_charge_e": -0.32, "bader_charges_e": {"Hf1": 1.73, "C2": -0.57, "C6": 0.03, "C10": -0.08, "C11": -0.14, "C13": -0.14, "C15": -0.19, "C17": -0.35, "C19": 0.03, "C23": -0.08, "C24": -0.35, "C26": -0.19, "C28": -0.14, "C30": -0.14}, "work_function_eV": {"clean": 2.87, "with_it": 2.48}, "d_band_centre_of_the_bonded_atoms_when_clean_eV": 1.44, "largest_move_of_a_slab_atom_Å": 0.16, "wavenumbers_cm-1": "48 55 61 70 83 96 124 138 153 171 179 189 199 208 238 252 262 293 306 324 325 329 342 343 348 495 569 580 593 595 608 630 635 713 722 779 808 821 823 842 874 879 908 939 946 961 966 992 995 1008 1009 1016 1022 1051 1065 1144 1193 1196 1215 1220 1334 1340 1352 1354 1369 1371 1382 1389 1409 1418 1434 1438 1446 1448 1481 1482 2832 2891 2895 2897 2917 2919 2967 2967 2999 3008 3009 3119 3126 3145 3147 3163 3184", "poses_and_their_eV_above_it_on_the_structures_mesh": [["Hf to 4 Hf and 1 N; C to 1 Hf (×3); H to 1 Hf (×2)", 0.0], ["Hf to 4 Hf and 1 N; C to 1 Hf (×3); H to 1 Hf (×3)", 0.04], ["Hf to 4 Hf and 1 N; C to 1 Hf (×4); C to 2 Hf", 0.06]], "structure_Å": "Hf1 0.00 0.00 2.48; C2 2.06 -1.20 2.46; H3 2.13 -2.25 2.12; H4 2.20 -1.29 3.55; H5 3.00 -0.70 2.13; C6 0.42 -3.59 3.58; H7 0.76 -3.89 2.58; H8 1.31 -3.44 4.21; H9 -0.14 -4.44 4.01; C10 -0.46 -2.39 3.53; C11 -0.65 -1.44 4.55; H12 -0.07 -1.39 5.48; C13 -1.76 -0.61 4.21; H14 -2.22 0.14 4.84; C15 -2.24 -1.01 2.94; H16 -3.15 -0.67 2.45; C17 -1.41 -2.10 2.50; H18 -1.76 -2.91 1.84; C19 3.32 1.41 3.63; H20 3.61 0.56 4.26; H21 3.76 1.26 2.63; H22 3.77 2.32 4.06; C23 1.84 1.57 3.55; C24 1.14 2.26 2.50; H25 1.68 2.95 1.84; C26 -0.23 2.45 2.92; H27 -0.96 3.07 2.42; C28 -0.36 1.84 4.19; H29 -1.25 1.88 4.81; C30 0.90 1.29 4.56; H31 1.13 0.77 5.49; Hf(s) -1.93 1.16 -0.03; Hf(s) 1.22 1.94 -0.10; Hf(s) -1.13 -1.99 -0.10; Hf(s) 1.99 -1.19 0.02; N(s) 0.03 -0.01 0.12"}, "run_times": ["a search for a fragment's poses with the learned potential PET-MAD (151 atoms): 1,500 s on 16 vCPUs (AMD EPYC).", "relaxations with a learned potential, and not DFT (151 atoms): 61 s on one shared H100.", "rev-vdW-DF2 relaxation of a slab, 5 runs (120 to 151 atoms): 125 to 3,314 s each on 16 vCPUs (AMD EPYC, Intel Xeon).", "a run of the DFT code that needed more memory, 3 runs (120 to 151 atoms): 236 to 391 s each on 16 vCPUs (AMD EPYC, Intel Xeon).", "rev-vdW-DF2 single point on a slab, with a search for lower electronic states, 3 runs (120 to 151 atoms): 559 to 1,102 s each on 32 vCPUs (AMD EPYC, Intel Xeon).", "r²SCAN+rVV10 single point on a slab, with a search for lower electronic states, 2 runs (120 to 151 atoms): 994 to 1,178 s each on 16 vCPUs (Intel Xeon).", "optB88-vdW single point on a slab, with a search for lower electronic states, 2 runs (120 to 151 atoms): 256 to 323 s each on 16 vCPUs (AMD EPYC, Intel Xeon).", "RPBE single point on a slab, with a search for lower electronic states, 2 runs (120 to 151 atoms): 198 to 226 s each on 16 vCPUs (AMD EPYC, Intel Xeon).", "rev-vdW-DF2 single point on a slab, with a search for lower electronic states (120 atoms): 122 s on 16 vCPUs (AMD EPYC).", "rev-vdW-DF2 force constants of an adsorbate by finite differences in the DFT code, 6 runs (151 atoms): 1,420 to 4,377 s each on 16 vCPUs (AMD EPYC, Intel Xeon)."]}